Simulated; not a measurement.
{"formula": "ThIr3B2", "space_group": "P6/mmm", "property": "phonon-limited electrical resistivity", "method": {"name": "An attempt at harmonic phonons and their coupling to the electrons by linear response in r²SCAN, without spin–orbit coupling, and then at the Boltzmann equation, whose result our own script scales to the converged plasma energy", "program": "dft", "known_error": "In our tests it gave 0.35 to 1.6 times the measured resistivities of 37 compounds, and typically 0.85 times."}, "notes": ["The DFT code relaxed the crystal again in r²SCAN, where its volume is the same. Linear response gave its harmonic phonons and their coupling to the electrons, on a mesh that stands for a supercell 13 Å wide. The electrons' smearing of 0.4 eV, with which the phonons were calculated, can hide a weak charge-density wave. For the sums over the Fermi surface, the phonons and their coupling were interpolated onto a much denser mesh.", "Spin–orbit coupling is left out, which may matter with Th and Ir.", "The remaining notes are on the crystal's structure and ground state.", "A real form can lie above another if it is made at high pressure or temperature. DFT can also misrank two forms, as r²SCAN puts rutile above anatase, and hcp Co above bcc."], "caution": "Some of these results are doubtful; see the notes after them.", "values": {"resistivity_300K_microohm_cm": null}, "structure": {"cell": {"a": 5.467, "c": 3.231}, "sites": [["Th", "1a", 0, 0, 0], ["Ir", "3g", 0.5, 0, 0.5], ["B", "2c", "1/3", "2/3", 0]], "relaxed_in": "r²SCAN", "starting_structure": "a measured one from the Crystallography Open Database"}, "ground_state": {"method": "r²SCAN", "program": "dft", "energy_above_hull_meV_per_atom": 23, "magnetic_order": "antiferromagnetic", "kind_of_order_is_decided_in_this_method": false}, "notes_on_the_results": {"notes": ["No value is given. The ground state has moments, which a run in PBEsol didn't keep, and this calculation is of the crystal without them.", "The run's numbers follow all the same. They may be far off.", "By the Boltzmann equation, phonons give a perfect crystal 32.8 μΩ cm at 300 K, as the inverse of its mean conductivity. It is 106 in the plane of a and b, and 13.8 along c.", "Carriers, in r²SCAN: a plasma energy of 5.00 eV, 0.37 states per eV per atom at the Fermi level, and a root mean square speed of 0.60 × 10⁶ m/s. The plasma energy is a root mean square over directions. It is 2.98 in the plane of a and b, and 7.57 along c.", "Scattering: λ = 0.78, and λ_tr = 0.80 with each collision counted by how much it turns the current. Half of λ_tr comes from phonons under 8.4 meV. The lifetime, by Drude's formula, is 5.95 fs.", "In μΩ cm, the resistivity is 1207 λ_tr over the square of the plasma energy in eV, times 0.96 for how fully 300 K excites the phonons, and times 0.88 for the rest: the current favours the states that scatter least, and the bands change within kT of the Fermi level. With only the temperature and the phonons' excitation changed, as in Ziman's formula, it rises by 0.355% per K at 300 K, and falls to 6.66 μΩ cm at 77 K, where that formula errs high. Half of the resistivity at 77 K comes from phonons under 7.5 meV.", "The mean free path, weighted by the current, is 3.98 nm. A square wire 8 nm wide along c, the best of three directions at right angles, would have 16.0 μΩ cm, if its walls scatter every electron diffusely. Wires in other directions may differ: in our two tests on cubic metals, they gave up to 7% more in NiAl, and about twice as much in ReO₃.", "By Drude's formula, the resistivity is scaled from the plasma energy on the Fermi surface's mesh to the converged one. The mean free path isn't scaled, and its change with the mesh isn't given. With an eighth of the points on the mesh for the Fermi surface, the resistivity comes out within 1%, and the wire's differs by 1%. The full mesh's density of states is within 3% of the converged one. The phonons' own mesh wasn't refined. At q = (0.5, 0, 0) and q = (0.5, 0, 0.5) in the reciprocal axes of the cell that is given, where a distortion would double the primitive cell, the phonons are merely interpolated, so an instability there could be missed.", "The remaining notes are on the crystal's structure and ground state.", "The crystal lies 23 meV per atom above another structure of this formula, one from our own calculations in space group Ama2.", "The magnetic order is undecided, since the lowest states are too close to rank with confidence. Only some starts reach its moments, and DFT often gives such a metal moments that the real one lacks, so this one's may not be real."]}, "run_times": {"this_property": ["r²SCAN single point, 2 runs (6 atoms): 5 s (175 k-points) and 9 s (1,215 k-points) on 4 vCPUs (AMD EPYC).", "r²SCAN relaxation (6 atoms, 588 k-points, 4 steps): 14 s on 4 vCPUs (AMD EPYC).", "r²SCAN DFPT electron–phonon coupling with its ground state, Boltzmann resistivity and Eliashberg equations (6 atoms, 972 k-points, 36-point q-mesh, 18,432-point fine k- and q-mesh): 6.3 min on 60 vCPUs (Intel Xeon).", "Together these used 6.4 vCPU-hours."]}}